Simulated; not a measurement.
{"formula": "VRhPd2", "space_group": "Pmmn", "property": "magnetocrystalline anisotropy and orbital moments", "method": {"name": "r²SCAN with spin–orbit coupling, in the projected form, by second variation, summed by tetrahedra", "program": "dft", "known_error": "On 20 ferromagnetic metals in our tests, given their measured structures and orders, it had the measured easy direction for 16 and the anisotropy constant within a factor of two for 10, but another order can reverse its sign. r²SCAN has no unique form for spins that can tilt. On 60 random magnets with small cells, in the DFT code but with smearing, older PAW data and coarser k-meshes, the spin–orbit part in its multicollinear form, which we trust less, differed from the projected form's by a median of 21%, and had the other sign for 6. In the projected form, second variation came within 10% of self-consistent runs for 56 of the 58 of those that had both."}, "notes": ["The anisotropy is for 0 K, and includes the dipolar energy. We haven't tested the orbital moments against measurements.", "The remaining notes are on the crystal's structure and ground state.", "r²SCAN can give a metal moments that are too large, or that the real one lacks, and can choose the wrong order."], "structure": {"origin_choice": 2, "cell": {"a": 4.312, "b": 5.403, "c": 4.827}, "sites": [["V", "2a", 0.25, 0.25, 0.1491], ["Rh", "2b", 0.25, 0.75, 0.149], ["Pd", "4e", 0.25, 0.5002, 0.6632]], "relaxed_in": "r²SCAN", "starting_structure": "a calculated one from the Alexandria database"}, "values": {"anisotropy_constant_MJ_per_m3": 0.17, "anisotropy_energy_meV_per_magnetic_atom": 0.059, "easy_axis": "c", "hard_axis": "b", "direction_is_clear_of_the_k_point_error": true, "orbital_moments_μB": {"spins along c": {"V": 0.0, "Rh": 0.023}, "spins along a": {"V": -0.005, "Rh": 0.03}}}, "ground_state": {"method": "r²SCAN", "program": "dft", "energy_above_hull_meV_per_atom": 60, "magnetic_order": "antiferromagnetic"}, "notes_on_the_results": {"notes": ["In the calculated order, spins are parallel out to 4.31 Å, and opposed in all of the V–V pairs at 4.84 Å and in none at 5.40 Å. The real crystal's pattern can be another.", "Spin–orbit coupling is added to the collinear state by second variation. In r²SCAN the spin moments within atomic spheres are V ±0.85, Rh ±0.21 μB.", "The easiest direction is c. Spins along a cost 0.059 meV per magnetic atom more, and along b, the hardest, 0.106. The barrier between the first two is K = 0.167 MJ/m³, to within about 0.035 from the k-points and how they are summed.", "In meV per magnetic atom, the energy along a less that along c is made of +0.043 from spin–orbit coupling in second variation with smearing, +0.018 from removing the smearing and −0.003 from the dipolar fields between the atoms (without a sample's shape). Half the change in each element's spin–orbit energy is V −0.006, Rh −0.034, Pd +0.080. That splits what two elements cause together equally between them, and would add up to the first part if second order were exact.", "Orbital moments are means over a site's atoms, projected on orthogonalised (Löwdin) atomic orbitals, in second variation, and positive where parallel to the atom's spin.", "The dipolar part is summed over the spin density of the run without spin–orbit coupling. It leaves out each atom's field on itself, taking an atom to be all the points that lie nearest to it.", "In its projected form, r²SCAN sees the spin density only along the direction that is being tested, so a tilt of the spins away from that direction has no exchange field.", "The finest k-mesh has 1,728 points. The directions' energies are summed on it by tetrahedra, which have no smearing but converge more slowly with the k-mesh. The density, the spin and orbital moments and the elements' shares have a Gaussian smearing of 0.1 eV. The PAW data and the cutoff, of 495 eV, are the defaults of the DFT code."]}, "run_times": {"this_property": ["r²SCAN single point (16 atoms, 216 k-points, spin-polarised): 65 s on 8 vCPUs (Intel Xeon).", "NumPy and SciPy, dipolar sum over the spin density: 10 s on 8 vCPUs (Intel Xeon).", "r²SCAN single point with force-theorem magnetic anisotropy, continued from the converged state (16 atoms, 216 k-points, 1,728-point k-mesh for the non-self-consistent bands, spin-polarised): 11 min on 8 vCPUs (Intel Xeon).", "Together these used 95 vCPU-minutes."]}}